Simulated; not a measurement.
{"formula": "Sr4MnTiO8", "space_group": "Cmmm", "property": "refractive index and optical absorption", "method": {"name": "r²SCAN+U by independent particles, moved to HSE06's gap, without excitons, local fields, phonons or spin–orbit coupling", "program": "dft", "known_error": "We have no test on magnets, and in our tests on 54 other crystals with direct gaps over 1.2 eV, it missed the refractive index measured below the gap by 3% on average."}, "notes": ["In a magnet one shift for all transitions is crude, and those within an ion's own shell, which colour many such crystals, are missing.", "The onsets share the error of HSE06's gap. In our tests on 44 magnetic insulators of 3d metals, HSE06 missed the measured gap, mostly an edge of absorption, by 0.7 eV on average, and was usually too wide.", "The remaining notes are on the crystal's structure and ground state.", "In our tests on oxides, the gap in r²SCAN with a U missed measured ones by 0.5 eV on average, and was about as often too wide as too narrow.", "r²SCAN+U can choose the wrong magnetic order, or give one to a crystal that really has none."], "values": {"refractive_index_at_long_wavelengths": 2.1, "electronic_permittivity": 4.42, "refractive_index_at_589_nm": 2.18, "refractive_index_at_589_nm_by_polarisation": {"along a": 2.17, "along b": 2.2, "along c": 2.17}, "birefringence_at_long_wavelengths": 0.034, "birefringence_at_589_nm": 0.035, "abbe_number": 19, "onset_of_direct_absorption_at_1_per_μm_eV": 3.51, "onset_above_band_gap_eV": 0.24, "onset_of_direct_absorption_at_10_per_μm_eV": 4.05, "direct_absorption_at_589_nm_per_μm": 0, "efficiency_of_an_ideal_solar_cell_0.5_μm_thick_by_direct_absorption_percent": 1.2}, "structure": {"cell": {"a": 5.424, "b": 12.557, "c": 5.423}, "sites": [["Sr", "4i", 0, 0.3544, 0], ["Sr", "4j", 0, 0.1445, 0.5], ["Mn", "2a", 0, 0, 0], ["Ti", "2c", 0.5, 0, 0.5], ["O", "4i", 0, 0.1553, 0], ["O", "4j", 0, 0.342, 0.5], ["O", "8o", 0.2466, 0, 0.2461]], "relaxed_in": "r²SCAN+U (U = 1.7 eV on Mn and 1.4 eV on Ti)", "starting_structure": "a calculated one, made by putting other elements into a structure from the Materials Project or the Crystallography Open Database and relaxing it with the learned potential PET-OMat"}, "ground_state": {"method": "r²SCAN+U", "program": "dft", "energy_above_hull_meV_per_atom": 0, "magnetic_order": "antiferromagnetic"}, "notes_on_the_results": {"notes": ["Every transition is moved up by 1.14 eV, which makes the least direct gap 3.27 eV, as in HSE06. That is also its band gap.", "The transition across r²SCAN+U's least direct gap is forbidden or nearly so: its Kane energy 2|p|²/m is under 0.01 eV. The first transition at that point whose mean Kane energy is 1 eV or more lies 0.30 eV higher.", "Some polarisation reaches 1 per μm at 3.50 eV, and at 3.68 eV all of them do, a spread of 0.18 eV. By axis, it is first reached at 3.50 eV along a, 3.68 eV along b and 3.50 eV along c.", "Up to 10 eV, the mean ε₂, smoothed, has peaks of 5.5 at 5.8 eV, 3.6 at 6.8 eV and 4.8 at 8.4 eV."]}, "run_times": {"this_property": ["HSE06 single point with band energies (28 atoms, 18 k-points, bands at 4 k-points, spin-polarised): 53 s on 16 vCPUs (AMD EPYC).", "r²SCAN+U single point with independent-particle optics, 2 runs (28 atoms, 128 k-points, spin-polarised): 51 s (1 k-point for the optics, 100 empty bands) and 46 min (141 empty bands) on 16 vCPUs (AMD EPYC).", "Together these used 13 vCPU-hours."]}}